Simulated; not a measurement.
{"formula": "AgGa4Te7", "space_group": "Pmn2_1", "property": "orbital make-up of the electronic states", "method": {"name": "r²SCAN+rVV10, with Löwdin's projections of the states", "program": "our DFT code", "known_error": "In our tests on 61 crystals, our DFT code and VASP agreed within 0.05 eV on a centre and 1 point on a share nine times in ten, but another choice of orbitals often changes a share by 10 to 60% of itself, and typically moves a centre by 0.1 eV, or by 0.3 for an early metal's d and 0.7 for a metal's p."}, "notes": ["Our DFT code projects the states on free atoms' orbitals, made orthogonal by Löwdin's method, and our own script averages over energy, so counts and shares are approximate.", "A shell's centre is the mean energy of the middle 80% of its filled states, over all its element's atoms, and its marks are the means around their 10% and 90% points. Its count includes its share of the bonds, so a formally empty shell has one too.", "Energies are from the valence-band top, and states are counted down to −12 eV, or −17 for Ga 4s, Ga 4p, Te 5s and Te 5p. A shell may have gaps between its marks, so its centre is a mean and needn't be a level. Weight in a distant band can pull a mark far out, and the centre too.", "The shares of the highest filled and the lowest empty state are means over any states that are degenerate with them. Those within 0.3 eV can differ, since a flatter band nearby can outweigh that state.", "The rest of the states lies in shells that aren't named, such as most elements' outer s, or in no orbital, as between the atoms. Most metals' empty p shells aren't projected on, so their neighbours' counts and shares take in part of that weight.", "These states are calculated without spin–orbit coupling, which would split Te 5p, and could mix or swap the make-up of the band edges.", "The remaining notes are on the crystal's structure and ground state.", "The ground state's band edges weren't searched for again with spin–orbit coupling, so its gap with that may be too wide. The ground state's two gaps alone don't show whether spin–orbit coupling has inverted the bands.", "r²SCAN+rVV10 can choose the wrong magnetic order, or give one to a crystal that really has none."], "caution": "The crystal's structure or ground state is in some doubt; see the notes after the results.", "structure": {"cell": {"a": 15.969, "b": 7.39, "c": 6.993}, "sites": [["Ag", "2a", 0, 0.1685, 0], ["Ga", "4b", 0.1285, 0.672, 0.0856], ["Ga", "4b", 0.2395, 0.8298, 0.5716], ["Te", "2a", 0, 0.8147, 0.9099], ["Te", "4b", 0.1061, 0.6543, 0.4531], ["Te", "4b", 0.1399, 0.355, 0.9149], ["Te", "4b", 0.2336, 0.1686, 0.4492]], "relaxed_in": "r²SCAN+rVV10", "starting_structure": "a calculated one from the Alexandria database"}, "values": {"filled_shells": {"Ag 4d": {"electrons_per_atom": 9.9, "centre_eV": -3.77, "lower_mark_eV": -4.4, "upper_mark_eV": -2.3}, "Ga 4s": {"electrons_per_atom": 1.2, "centre_eV": -7.0, "lower_mark_eV": -11.9, "upper_mark_eV": -4.0}, "Ga 4p": {"electrons_per_atom": 1.9, "centre_eV": null, "lower_mark_eV": null, "upper_mark_eV": -1.4}, "Te 5s": {"electrons_per_atom": 1.7, "centre_eV": -10.92, "lower_mark_eV": -12.1, "upper_mark_eV": -6.2}, "Te 5p": {"electrons_per_atom": 4.2, "centre_eV": -2.4, "lower_mark_eV": -5.5, "upper_mark_eV": -0.6}}, "shares_within_0.3_eV_of_the_valence_band_top_percent": {"Te 5p": 88, "Ag 4d": 4, "Ga 4p": 3, "Te 5s": 1, "Ga 4s": 1, "the rest": 3}, "shares_within_0.3_eV_of_the_conduction_band_bottom_percent": {"Te 5p": 88, "Ga 4p": 4, "Te 5s": 2, "Ag 4d": 1, "Ga 4s": 1, "the rest": 3}, "shares_of_the_highest_filled_state_percent": {"Te 5p": 89, "Ag 4d": 5, "Ga 4p": 2, "Te 5s": 1, "Ga 4s": 1, "the rest": 3}, "shares_of_the_lowest_empty_state_percent": {"Te 5p": 85, "Ga 4p": 6, "Te 5s": 3, "Ga 4s": 1, "Ag 4d": 1, "the rest": 4}}, "ground_state": {"method": "r²SCAN+rVV10", "program": "our DFT code", "energy_above_hull_meV_per_atom": 105, "magnetic_order": "antiferromagnetic"}, "notes_on_the_results": {"notes": ["Part of Ga 4p lies far down, among the s bands, which pull its lower mark down to −11.3 eV, and can pull its centre too, which comes out at −4.67 eV, so neither is given as a value.", "The remaining notes are on the crystal's structure and ground state.", "In r²SCAN+rVV10, a gap as narrow as this crystal's is often half the real one, or less."]}, "run_times": {"this_property": ["Our DFT code, r²SCAN+rVV10 single point with density of states (48 atoms, 3×3×3 k-mesh, 144-point k-mesh for the density of states, spin-polarised): 88 min on 16 vCPUs (Intel Xeon)."]}}